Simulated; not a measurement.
{"material": "Mg₃La on AlN(10-10)", "family": "contacts to nitride semiconductors", "design": {"semiconductor": "AlN", "face": "(10-10)", "contact": "Mg3La"}, "name": "Mg₃La on AlN(10-10)", "semiconductor": "AlN", "semiconductor_face": "(10-10)", "contact": "Mg3La", "contact_structure": "relaxed from COD 1539226", "contact_space_group": "Fm-3m", "spin": "none, so any magnetic order is left out", "terminating_element": null, "segregated_element": null, "method": "Periodic cells of alternating semiconductor and contact, each with two interfaces and its own orientation of the contact, which takes the strain. The learned potential PET-MAD chose each cell's endings and arrangement. Our DFT code then relaxed all but the semiconductor's middle in r²SCAN (PAW, 480 eV). A barrier joins r²SCAN's Fermi level to the bulk's HSE06 band edges through the electrostatic potential in that middle, with spin–orbit coupling in the valence edge. It and the interface energy are means of the cell's two interfaces. The interface energy is against the bulk semiconductor and the strained contact, whose strain energy is the learned potential's, at the chemical potentials given, which are in the middle of any range that is left free, and against the pure element for any added atoms. That with no reservoir has each cell at the potentials that favour it least, of those that the two crystals allow. A relaxation has settled once its forces are under 0.12 eV/Å and the next step promises under 0.03 eV, or once they are under 0.35 eV/Å and two steps have gained under 0.03 eV.", "check_against_measurements": {"summary": "This method failed its comparison with measurements on such contacts. Against published electron barriers of 13 contacts on GaN and AlN, it was 1.16 eV off (root mean square), though studies of n-type and p-type layers differ by more than that among themselves. Within one study, the difference between two contacts was 1.00 eV off, which is worse than the 0.42 eV of predicting none. AlGaN₂, BN, most compounds and interface energies are unchecked. That comparison came before the search was made to favour stoichiometric faces, and a rerun of most of its cases was still worse than predicting none. The calculated gaps of GaN and AlN are 3.15 and 5.61 eV, against a measured 3.43 (Liu et al., MRS Proceedings) and 6.02 (Physical Review B 82, 075208, 2010). So these values are this method's, and aren't known to be a real contact's.", "properties": {}}, "notes": ["with one cell, the barrier is that of the arrangement found, and another search could give a different one", "every interface is clean and at 0 K; the search lets the outer 3 to 4 Å of each crystal mix, which for a reactive metal can take up most or all of the contact, as that may be only 11 Å thick", "the search is short and can miss the lowest arrangement, and the barriers have no image lowering or band bending", "the k-mesh is shifted to leave out the zone's centre, so states at a band's very edge aren't sampled; a negative barrier means that the Fermi level lies in the band, and its size is rough", "VASP supplied the band edges' small steps from the k-mesh to the true extrema, and the spin–orbit shift", "in choosing the cells, any more or less N than a stoichiometric face has was priced at whichever end of the semiconductor's range of chemical potentials favours it least"], "electron_barrier_eV": 2.47, "hole_barrier_eV": 3.14, "hse06_band_gap_eV": 5.61, "interface_energy_J_per_m2": 1.41, "interface_energy_with_no_reservoir_J_per_m2": 1.48, "values_are": "means over the cells", "cells_without_a_result": 0, "barrier_standard_error_eV": 0.27, "barrier_standard_error_is": "from the 0.27 eV by which such a contact's cells usually scatter", "chemical_potentials_against_the_elements_eV": {"Al": -1.63, "N": -1.63, "Mg": -0.1, "La": -0.31}, "cells": [{"contact_face": "(111)", "contact_strains_percent": [1.4, -6.2], "area_angstrom2": 46.3, "formula": "Al54La8Mg20N54", "electron_barrier_eV": 2.47, "hole_barrier_eV": 3.14, "interface_energy_J_per_m2": 1.41, "k_mesh": [6, 4, 1], "largest_force_eV_per_angstrom": 0.089, "relaxation_settled": true, "thickest_mixed_layer_angstrom": 0.0, "contact_atoms": 28, "contact_atoms_over_3.6_angstrom_from_the_semiconductors": 22, "structure_from_the_learned_potential": {"lattice_angstrom": [[0.0, 4.974, 0.0], [-9.318, 0.0, 0.0], [-0.091, 0.007, 41.421]], "species": ["Mg", "Mg", "Mg", "Mg", "Mg", "Mg", "Mg", "La", "La", "Al", "N", "Al", "Al", "N", "N", "N", "N", "Al", "N", "Al", "Al", "Al", "Al", "N", "Al", "N", "N", "N", "N", "N", "Al", "Al", "Al", "Al", "N", "Al", "N", "Al", "N", "Al", "N", "Al", "N", "Al", "N", "Al", "N", "Al", "N", "Al", "N", "Al", "N", "Al", "N", "Al", "N", "Al", "N", "Al", "N", "Al", "N", "Al", "N", "Al", "N", "Al", "N", "Al", "N", "Al", "N", "Al", "N", "Al", "N", "Al", "N", "Al", "N", "Al", "N", "Al", "N", "Al", "N", "Al", "N", "Al", "N", "Al", "N", "Al", "Al", "Al", "N", "N", "N", "N", "N", "Al", "Al", "N", "Al", "Al", "Al", "N", "Al", "N", "N", "N", "N", "Al", "Al", "N", "Al", "La", "La", "Mg", "Mg", "Mg", "Mg", "Mg", "Mg", "Mg", "La", "La", "Mg", "Mg", "Mg", "Mg", "Mg", "Mg", "La", "La"], "cartesian_positions_angstrom": [[-7.564, 2.658, -17.038], [-1.336, 2.658, -16.636], [-2.947, 0.17, -16.309], [-6.126, 0.172, -16.42], [-4.587, 2.675, -15.381], [-9.228, 0.158, -15.018], [-4.649, 0.196, -13.7], [-7.275, 2.626, -13.294], [-1.976, 2.589, -13.215], [-9.314, 4.95, -11.306], [-0.007, 3.053, -11.294], [-6.212, 4.952, -11.201], [-3.11, 4.947, -11.187], [-6.266, 3.066, -11.187], [-3.053, 3.067, -11.159], [-1.523, 0.605, -10.358], [-7.793, 0.603, -10.359], [-4.663, 2.485, -10.359], [-4.662, 0.59, -10.318], [-7.809, 2.497, -10.264], [-1.508, 2.499, -10.238], [-7.773, 4.98, -8.515], [-1.545, 4.982, -8.509], [-4.662, 3.074, -8.547], [-4.661, 4.971, -8.51], [-7.781, 3.086, -8.507], [-1.538, 3.089, -8.492], [-3.102, 0.597, -7.638], [-6.22, 0.596, -7.638], [-9.318, 0.602, -7.629], [-6.206, 2.495, -7.624], [-3.118, 2.496, -7.621], [-9.315, 2.495, -7.585], [-6.213, 0.012, -5.823], [-6.212, 3.087, -5.84], [-3.105, 0.012, -5.822], [-3.107, 3.087, -5.839], [0.001, 0.014, -5.814], [0.001, 3.091, -5.821], [-7.765, 2.501, -4.931], [-7.765, 0.602, -4.931], [-4.659, 2.501, -4.931], [-4.659, 0.602, -4.931], [-1.553, 2.501, -4.931], [-1.553, 0.602, -4.931], [-4.659, 0.014, -3.138], [-4.659, 3.089, -3.138], [-1.553, 0.014, -3.138], [-1.553, 3.089, -3.138], [-7.765, 0.014, -3.138], [-7.765, 3.089, -3.138], [-6.212, 2.501, -2.242], [-6.212, 0.602, -2.242], [-3.106, 2.501, -2.242], [-3.106, 0.602, -2.242], [0.0, 2.501, -2.242], [0.0, 0.602, -2.242], [-3.106, 0.014, -0.448], [-3.106, 3.089, -0.448], [0.0, 0.014, -0.448], [0.0, 3.089, -0.448], [-6.212, 0.014, -0.448], [-6.212, 3.089, -0.448], [-4.659, 2.501, 0.448], [-4.659, 0.602, 0.448], [-1.553, 2.501, 0.448], [-1.553, 0.602, 0.448], [-7.765, 2.501, 0.448], [-7.765, 0.602, 0.448], [-1.553, 0.014, 2.242], [-1.553, 3.089, 2.242], [-7.765, 0.014, 2.242], [-7.765, 3.089, 2.242], [-4.659, 0.014, 2.242], [-4.659, 3.089, 2.242], [-3.106, 2.501, 3.138], [-3.106, 0.602, 3.138], [0.0, 2.501, 3.138], [0.0, 0.602, 3.138], [-6.212, 2.501, 3.138], [-6.212, 0.602, 3.138], [0.0, 0.014, 4.931], [0.0, 3.089, 4.931], [-6.212, 0.014, 4.931], [-6.212, 3.089, 4.931], [-3.106, 0.014, 4.931], [-3.106, 3.089, 4.931], [-1.553, 2.501, 5.815], [-1.554, 0.606, 5.821], [-7.765, 2.5, 5.822], [-7.764, 0.602, 5.838], [-4.657, 2.5, 5.823], [-4.659, 0.601, 5.84], [-1.556, 4.984, 7.585], [-7.752, 4.985, 7.62], [-4.664, 4.984, 7.623], [-1.553, 3.09, 7.63], [-4.65, 3.085, 7.638], [-7.769, 3.086, 7.639], [-0.016, 0.604, 8.491], [-3.09, 0.6, 8.508], [-6.208, 2.486, 8.51], [-0.007, 2.498, 8.51], [-6.209, 0.589, 8.546], [-3.097, 2.495, 8.516], [-0.043, 4.985, 10.236], [-3.06, 4.983, 10.265], [-6.206, 3.078, 10.317], [-6.207, 4.972, 10.357], [-0.027, 3.092, 10.362], [-3.077, 3.089, 10.361], [-7.817, 0.582, 11.156], [-4.606, 0.58, 11.185], [-7.758, 2.46, 11.187], [-4.661, 2.464, 11.203], [-1.545, 0.567, 11.293], [-1.556, 2.462, 11.306], [-8.904, 0.105, 13.208], [-3.598, 0.141, 13.292], [-6.251, 2.686, 13.697], [-1.636, 2.647, 15.006], [-6.29, 0.192, 15.373], [-4.741, 2.665, 16.4], [-7.921, 2.661, 16.318], [-0.208, 0.174, 16.63], [-3.299, 0.176, 17.022], [-6.464, 0.172, 18.512], [-1.571, 2.667, 18.37], [-0.103, 0.179, 19.844], [-4.656, 2.658, 19.655], [-7.797, 2.659, 20.822], [-3.157, 0.171, 20.595], [-6.297, 0.172, 21.758], [-1.533, 2.666, 21.563], [-4.488, 2.658, 22.904], [-0.077, 0.181, 23.039]]}, "structure_relaxed_in_r2scan": {"lattice_angstrom": [[0.0, 4.974, 0.0], [-9.318, 0.0, 0.0], [-0.084, -0.025, 41.443]], "species": ["Mg", "Mg", "Mg", "Mg", "Mg", "Mg", "Mg", "La", "La", "Al", "N", "Al", "Al", "N", "N", "N", "N", "Al", "N", "Al", "Al", "Al", "Al", "N", "Al", "N", "N", "N", "N", "N", "Al", "Al", "Al", "Al", "N", "Al", "N", "Al", "N", "Al", "N", "Al", "N", "Al", "N", "Al", "N", "Al", "N", "Al", "N", "Al", "N", "Al", "N", "Al", "N", "Al", "N", "Al", "N", "Al", "N", "Al", "N", "Al", "N", "Al", "N", "Al", "N", "Al", "N", "Al", "N", "Al", "N", "Al", "N", "Al", "N", "Al", "N", "Al", "N", "Al", "N", "Al", "N", "Al", "N", "Al", "N", "Al", "Al", "Al", "N", "N", "N", "N", "N", "Al", "Al", "N", "Al", "Al", "Al", "N", "Al", "N", "N", "N", "N", "Al", "Al", "N", "Al", "La", "La", "Mg", "Mg", "Mg", "Mg", "Mg", "Mg", "Mg", "La", "La", "Mg", "Mg", "Mg", "Mg", "Mg", "Mg", "La", "La"], "cartesian_positions_angstrom": [[-7.601, 2.712, -17.015], [-1.362, 2.71, -16.661], [-2.986, 0.222, -16.487], [-6.119, 0.225, -16.445], [-4.569, 2.737, -15.385], [-9.24, 0.211, -15.015], [-4.623, 0.276, -13.704], [-7.255, 2.692, -13.335], [-1.956, 2.679, -13.235], [-9.313, 4.956, -11.283], [-0.01, 3.071, -11.272], [-6.21, 4.972, -11.224], [-3.102, 4.969, -11.203], [-6.272, 3.086, -11.179], [-3.042, 3.087, -11.15], [-1.524, 0.612, -10.336], [-7.786, 0.608, -10.344], [-4.662, 2.503, -10.382], [-4.659, 0.599, -10.32], [-7.808, 2.504, -10.277], [-1.509, 2.504, -10.243], [-7.77, 4.984, -8.527], [-1.544, 4.986, -8.518], [-4.661, 3.079, -8.543], [-4.66, 4.974, -8.527], [-7.78, 3.089, -8.499], [-1.538, 3.093, -8.48], [-3.104, 0.598, -7.634], [-6.216, 0.598, -7.635], [-9.315, 0.604, -7.621], [-6.205, 2.499, -7.634], [-3.118, 2.5, -7.628], [-9.313, 2.498, -7.591], [-6.213, 0.013, -5.833], [-6.211, 3.086, -5.836], [-3.106, 0.013, -5.832], [-3.108, 3.087, -5.833], [0.001, 0.014, -5.823], [0.001, 3.091, -5.814], [-7.765, 2.501, -4.931], [-7.765, 0.602, -4.931], [-4.659, 2.501, -4.931], [-4.659, 0.602, -4.931], [-1.553, 2.501, -4.931], [-1.553, 0.602, -4.931], [-4.659, 0.014, -3.138], [-4.659, 3.089, -3.138], [-1.553, 0.014, -3.138], [-1.553, 3.089, -3.138], [-7.765, 0.014, -3.138], [-7.765, 3.089, -3.138], [-6.212, 2.501, -2.242], [-6.212, 0.602, -2.242], [-3.106, 2.501, -2.242], [-3.106, 0.602, -2.242], [0.0, 2.501, -2.242], [0.0, 0.602, -2.242], [-3.106, 0.014, -0.448], [-3.106, 3.089, -0.448], [0.0, 0.014, -0.448], [0.0, 3.089, -0.448], [-6.212, 0.014, -0.448], [-6.212, 3.089, -0.448], [-4.659, 2.501, 0.448], [-4.659, 0.602, 0.448], [-1.553, 2.501, 0.448], [-1.553, 0.602, 0.448], [-7.765, 2.501, 0.448], [-7.765, 0.602, 0.448], [-1.553, 0.014, 2.242], [-1.553, 3.089, 2.242], [-7.765, 0.014, 2.242], [-7.765, 3.089, 2.242], [-4.659, 0.014, 2.242], [-4.659, 3.089, 2.242], [-3.106, 2.501, 3.138], [-3.106, 0.602, 3.138], [0.0, 2.501, 3.138], [0.0, 0.602, 3.138], [-6.212, 2.501, 3.138], [-6.212, 0.602, 3.138], [0.0, 0.014, 4.931], [0.0, 3.089, 4.931], [-6.212, 0.014, 4.931], [-6.212, 3.089, 4.931], [-3.106, 0.014, 4.931], [-3.106, 3.089, 4.931], [-1.554, 2.5, 5.823], [-1.554, 0.604, 5.814], [-7.765, 2.5, 5.831], [-7.763, 0.6, 5.833], [-4.658, 2.5, 5.833], [-4.659, 0.6, 5.836], [-1.558, 4.985, 7.59], [-7.753, 4.986, 7.628], [-4.666, 4.985, 7.633], [-1.556, 3.09, 7.62], [-4.655, 3.084, 7.635], [-7.767, 3.085, 7.634], [-0.015, 0.606, 8.479], [-3.091, 0.602, 8.499], [-6.21, 2.487, 8.527], [-0.009, 2.498, 8.518], [-6.21, 0.592, 8.542], [-3.1, 2.497, 8.527], [-0.044, 4.99, 10.242], [-3.063, 4.99, 10.277], [-6.212, 3.084, 10.32], [-6.208, 4.988, 10.381], [-0.029, 3.098, 10.336], [-3.084, 3.094, 10.344], [-7.828, 0.599, 11.149], [-4.599, 0.598, 11.178], [-7.769, 2.481, 11.202], [-4.661, 2.483, 11.223], [-1.542, 0.584, 11.271], [-1.558, 2.468, 11.284], [-8.915, 0.187, 13.233], [-3.616, 0.2, 13.333], [-6.249, 2.754, 13.702], [-1.631, 2.689, 15.01], [-6.302, 0.239, 15.381], [-4.752, 2.697, 16.441], [-7.886, 2.694, 16.483], [-0.192, 0.208, 16.657], [-3.271, 0.21, 17.012], [-6.416, 0.198, 18.546], [-1.58, 2.696, 18.425], [-0.095, 0.204, 19.823], [-4.64, 2.686, 19.649], [-7.81, 2.686, 20.793], [-3.146, 0.2, 20.643], [-6.316, 0.197, 21.787], [-1.544, 2.688, 21.614], [-4.54, 2.68, 22.892], [-0.058, 0.203, 23.012]]}}], "notes_on_the_results": {"notes": ["the search could add or remove atoms at the chemical potentials given, as if from a reservoir, and the interface energy includes what that gained; had the two crystals been their only source, with pure elements left over, the same cells would give 1.48 J/m², or less if those elements reacted in turn"]}, "run_times": ["structure search with the learned potential PET-MAD (136 atoms): 421 s on 16 vCPUs (Intel Xeon).", "r²SCAN relaxation in our DFT code (136 atoms): 340 s on 16 vCPUs (AMD EPYC).", "r²SCAN single point in our DFT code (136 atoms): 365 s on 16 vCPUs (Intel Xeon)."]}